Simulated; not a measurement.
{"formula": "ZnSnAs2", "space_group": "I-42d", "property": "relaxed structure and ground state", "method": {"name": "r²SCAN", "program": "dft", "spin_orbit_shift_from": {"band gap": "r²SCAN+SOC", "formation energy": "r²SCAN+SOC"}, "in_general": "The crystal is relaxed with density functional theory in a plane-wave PAW code, using r²SCAN, a meta-GGA functional, with spin. DFT starts from a learned potential's guess (PET-MAD or PET-OMat) where that lies near the starting structure, and from the starting structure too where the guess goes far. A few collinear magnetic orders are tried wherever a moment survives, and the relaxation keeps the starting symmetry unless such an order lowers it. All this is at 0 K, for perfectly ordered crystals, without zero-point energy, spin–orbit coupling, a Hubbard U or long-range dispersion forces."}, "values": {"volume_Å3_per_atom": 25.28, "density_g_per_cm3": 5.48, "formation_energy_eV_per_atom": -0.261, "cohesive_energy_eV_per_atom": 2.88, "band_gap_eV": 0.33, "least_direct_gap_eV": 0.33, "formation_energy_with_spin_orbit_eV_per_atom": -0.26, "band_gap_with_spin_orbit_eV": 0.23, "magnetic_order": "none"}, "structure": {"cell": {"a": 5.864, "c": 11.765}, "sites": [["Zn", "4a", 0, 0, 0], ["Sn", "4b", 0, 0, 0.5], ["As", "8d", 0.2268, 0.25, 0.125]], "relaxed_in": "r²SCAN", "starting_structure": "a measured one from the Crystallography Open Database", "before_relaxation": {"space_group": "I-42d", "cell": {"a": 5.851, "c": 11.702}, "sites": [["Zn", "4a", 0, 0, 0], ["Sn", "4b", 0, 0, 0.5], ["As", "8d", 0.237, 0.25, 0.125]]}}, "measured": ["Measured at an unlisted temperature: a = 5.851 Å and c = 11.702 Å (Pfister, Acta Crystallographica 16, 153, 1963; COD 2310651). The relaxed volume is 1.0% larger. In the measured cell, the relaxed fractional coordinates put every atom within 0.06 Å of its measured place."], "notes_on_the_results": {"notes": ["Relaxed ZnSnAs₂: space group I-42d, 8 atoms in the primitive cell, 25.28 Å³ per atom, 5.48 g/cm³", "Neighbours: Zn has 4 As at 2.47 Å [ZnAs₄ tetrahedron]. Sn has 4 As at 2.62 Å [SnAs₄ tetrahedron]. As has 2 Zn at 2.47 Å and 2 Sn at 2.62 Å.", "Formation energy: −0.261 eV per atom, from hcp Zn (space group P6_3/mmc), grey Sn (space group Fd-3m) and black As (space group Cmce, not its usual form).", "Magnetism: no moments survive from a start with parallel spins.", "Band gap (r²SCAN): 0.33 eV, direct, at Γ.", "Band gap in r²SCAN, with spin–orbit coupling: 0.23 eV, against 0.33 eV without it. With it the gap is direct, or nearly so. That change is small, as is the mean one in the direct gaps, so these bands are taken not to be inverted by it.", "In r²SCAN the coupling raises the formation energy by 0.001 eV per atom, to −0.260."]}, "run_times": {"this_calculation": ["r²SCAN single point, 6 runs (8 atoms): from 6 s (75 k-points, light settings) to 36 s (75 k-points, spin-polarised) on 4 vCPUs (Intel Xeon), summing to 94 s.", "r²SCAN relaxation (8 atoms, 5×5×5 k-mesh, 4 steps): 44 s on 4 vCPUs (Intel Xeon).", "r²SCAN single point with band energies, 3 runs (8 atoms, 147 k-points): from 15 s (bands at 3 k-points) to 35 s (bands at 70 k-points) on 4 vCPUs (Intel Xeon), summing to 66 s.", "r²SCAN+SOC single point with band energies (8 atoms, 75 k-points, bands at 8 k-points): 50 s on 4 vCPUs (Intel Xeon).", "r²SCAN+SOC single point with band energies (8 atoms, 75 k-points, with a search for the band edges over many further k-points): 88 s on 16 vCPUs (Intel Xeon).", "Together these used 40 vCPU-minutes."]}}